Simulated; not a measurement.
{"formula": "Ac2PH2Cl", "space_group": "P-3m1", "property": "orbital make-up of the electronic states", "method": {"name": "r²SCAN, with Löwdin's projections of the states", "program": "our DFT code", "known_error": "In our tests on 61 crystals, our DFT code and VASP agreed within 0.05 eV on a centre and 1 point on a share nine times in ten, but another choice of orbitals often changes a share by 10 to 60% of itself, and typically moves a centre by 0.1 eV, or by 0.3 for an early metal's d and 0.7 for a metal's p."}, "notes": ["Our DFT code projects the states on free atoms' orbitals, made orthogonal by Löwdin's method, and our own script averages over energy, so counts and shares are approximate.", "A shell's centre is the mean energy of the middle 80% of its filled states, over all its element's atoms, and its marks are the means around their 10% and 90% points. Its count includes its share of the bonds, so a formally empty shell has one too.", "Energies are from the valence-band top, and states are counted down to −12 eV, or −17 for Ac 6d, P 3p and Cl 3p. A shell may have gaps between its marks, so its centre is a mean and needn't be a level. Weight in a distant band can pull a mark far out, and the centre too.", "The shares of the highest filled and the lowest empty state are means over any states that are degenerate with them. Those within 0.3 eV can differ, since a flatter band nearby can outweigh that state.", "The rest of the states lies in shells that aren't named, such as most elements' outer s, or in no orbital, as between the atoms. Most metals' empty p shells aren't projected on, so their neighbours' counts and shares take in part of that weight.", "The d shell of Ac is wide enough to take in part of the neighbours' states, so its weight in the filled states can be too high.", "The f shell of Ac is empty in the free atom, so its count is mixed in from other states, and its weight in the filled states depends much on the projection.", "r²SCAN puts the empty f levels of Ac too low, so their share of the lowest empty states can be too high.", "The values leave out spin–orbit coupling.", "The remaining notes are on the crystal's structure and ground state.", "The gap in r²SCAN is typically 20 to 30% too narrow, by our tests."], "structure": {"cell": {"a": 4.288, "c": 8.049}, "sites": [["Ac", "2d", "1/3", "2/3", 0.2313], ["P", "1a", 0, 0, 0], ["H", "2d", "1/3", "2/3", 0.7256], ["Cl", "1b", 0, 0, 0.5]], "relaxed_in": "r²SCAN", "starting_structure": "a calculated one from the Alexandria database"}, "values": {"filled_shells": {"Ac 6d": {"electrons_per_atom": 1.8, "centre_eV": null, "lower_mark_eV": null, "upper_mark_eV": -0.4}, "Ac 5f": {"electrons_per_atom": 0.4, "centre_eV": -1.93, "lower_mark_eV": -6.4, "upper_mark_eV": -0.3}, "P 3p": {"electrons_per_atom": 3.8, "centre_eV": -0.7, "lower_mark_eV": -3.0, "upper_mark_eV": -0.3}, "H 1s": {"electrons_per_atom": 1.1, "centre_eV": -2.23, "lower_mark_eV": -3.5, "upper_mark_eV": -0.6}, "Cl 3p": {"electrons_per_atom": 5.3, "centre_eV": -4.72, "lower_mark_eV": -5.1, "upper_mark_eV": -3.6}}, "shares_within_0.3_eV_of_the_valence_band_top_percent": {"P 3p": 53, "Ac 6d": 15, "H 1s": 15, "Ac 5f": 12, "Cl 3p": 1, "the rest": 4}, "shares_within_0.3_eV_of_the_conduction_band_bottom_percent": {"Ac 6d": 74, "Ac 5f": 11, "P 3p": 2, "H 1s": 1, "Cl 3p": 1, "the rest": 12}, "shares_of_the_highest_filled_state_percent": {"P 3p": 53, "Ac 5f": 26, "H 1s": 18, "the rest": 3}, "shares_of_the_lowest_empty_state_percent": {"Ac 6d": 78, "Ac 5f": 10, "H 1s": 1, "the rest": 12}}, "ground_state": {"method": "r²SCAN", "program": "our DFT code", "energy_above_hull_meV_per_atom": 0, "magnetic_order": "none"}, "notes_on_the_results": {"notes": ["Part of Ac 6d lies far down, among the s bands, which pull its lower mark down to −9.8 eV, and can pull its centre too, which comes out at −2.66 eV, so neither is given as a value."]}, "run_times": {"this_property": ["Our DFT code, r²SCAN single point with density of states (6 atoms, 147 k-points, 1,575-point k-mesh for the density of states): 45 s on 4 vCPUs (Intel Xeon)."]}}